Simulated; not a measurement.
{"formula": "BaPd2As2", "space_group": "I4/mmm", "property": "relaxed structure and ground state", "method": {"name": "LAK", "program": "VASP 6.6.1", "in_general": "The crystal is relaxed with density functional theory in VASP, a plane-wave PAW code, using LAK, a meta-GGA functional, with spin. DFT starts from a learned potential's guess (PET-MAD or PET-OMat) where that lies near the starting structure, and from the starting structure too where the guess goes far. A few collinear magnetic orders are tried wherever a moment survives, and the relaxation keeps the starting symmetry unless such an order lowers it. All this is at 0 K, for perfectly ordered crystals, without zero-point energy, spin–orbit coupling, a Hubbard U or long-range dispersion forces. VASP gives the energies, forces and stresses, and our own optimiser moves the atoms and the cell, with the stress corrected for the finite cutoff."}, "structure": {"cell": {"a": 4.614, "c": 10.507}, "sites": [["Ba", "2a", 0, 0, 0], ["Pd", "4d", 0, 0.5, 0.25], ["As", "4e", 0, 0, 0.3741]], "relaxed_in": "LAK", "starting_structure": "a calculated one from the Materials Project", "before_relaxation": {"space_group": "I4/mmm", "cell": {"a": 4.531, "c": 10.696}, "sites": [["Ba", "2a", 0, 0, 0], ["Pd", "4d", 0, 0.5, 0.25], ["As", "4e", 0, 0, 0.3681]]}}, "values": {"volume_Å3_per_atom": 22.37, "density_g_per_cm3": 7.42, "formation_energy_eV_per_atom": -0.744, "band_gap_eV": 0.0, "magnetic_order": "none"}, "notes_on_the_results": {"notes": ["Relaxed BaPd₂As₂: space group I4/mmm, 5 atoms in the primitive cell, 22.37 Å³ per atom, 7.42 g/cm³", "Neighbours: Ba has 8 Pd at 3.50 Å and 8 As at 3.52 Å [2 more As at 3.93 Å]. Pd has 4 As at 2.65 Å, 4 Pd at 3.26 Å and 4 Ba at 3.50 Å [PdAs₄ tetrahedron, angles 104 to 121°]. As has 1 As at 2.65 Å, 4 Pd at 2.65 Å and 4 Ba at 3.52 Å.", "Formation energy: −0.744 eV per atom, from bcc Ba (space group Im-3m), fcc Pd (space group Fm-3m, ferromagnetic in LAK, unlike the real metal) and grey As (space group R-3m).", "Magnetism: no moments. No lower state came from starting with parallel spins.", "Band gap (LAK): none, so it is a metal. The density of states at the Fermi level, averaged over about 0.1 eV, is 0.45 per eV per atom."]}, "run_times": {"this_calculation": ["The learned potential PET-MAD, first guess at the structure, which DFT may not use (5 atoms): 16 s on 4 vCPUs (Intel Xeon).", "VASP, LAK single point, 4 runs (5 atoms): from 57 s (200 k-points, light settings) to 1.8 min (200 k-points, spin-polarised, light settings) on 4 vCPUs (AMD EPYC), summing to 6.0 min.", "The learned potential PET-OMat, finite-difference Hessian to precondition DFT's relaxation, 2 runs (5 atoms): 8 to 12 s each on 4 vCPUs.", "VASP, LAK relaxation (5 atoms, 200 k-points, 5 steps): 5.0 min on 4 vCPUs (AMD EPYC).", "VASP, LAK relaxation (5 atoms, 400 k-points, 3 steps): 3.0 min on 16 vCPUs (AMD EPYC).", "VASP, LAK single point with band energies (5 atoms, 400 k-points, bands at 111 k-points): 3.0 min on 16 vCPUs (AMD EPYC).", "Together these used 2.4 vCPU-hours."]}}